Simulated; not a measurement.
{"formula": "CuNbSe2", "space_group": "P2_1/m", "property": "plasma frequency and Fermi velocity", "method": {"name": "r²SCAN", "program": "The DFT code and BoltzTraP2 26.3.1", "known_error": "In our tests on 28 metals, its plasma frequencies missed the measured ones by 13% in the median and were mostly too high, most of all in the magnets Fe and FeSn, at 1.7 and 2.6 times the measured."}, "notes": ["BoltzTraP2 interpolated the bands from 998 irreducible k-points. The sums over the Fermi surface are at 300 K, without spin–orbit coupling. The plasma frequency is Drude's, unscreened. All electrons are taken to have one mean free path λ, which isn't calculated. Correlations that make electrons heavier are left out.", "The remaining notes are on the crystal's structure and ground state.", "r²SCAN puts Cu's and Ag's filled d levels too high, so such a compound's gap is typically 0.6 to 1.1 eV too narrow, and can close."], "structure": {"cell": {"a": 6.372, "b": 3.612, "c": 6.865, "beta": 106.72}, "sites": [["Cu", "2e", 0.1241, 0.25, 0.0835], ["Nb", "2e", 0.319, 0.25, 0.5069], ["Se", "2e", 0.5165, 0.25, 0.2224], ["Se", "2e", 0.9847, 0.25, 0.7101]], "relaxed_in": "r²SCAN", "starting_structure": "a calculated one from the Alexandria database"}, "values": {"plasma_frequency_eV": 1.97, "rms_fermi_velocity_1e5_m_per_s": 3.06, "resistivity_times_mean_free_path_1e-16_ohm_m2": 40.7, "lowest_plasma_frequency_eV": 1.44, "highest_plasma_frequency_eV": 2.45, "resistivity_times_mean_free_path_along_best_axis_1e-16_ohm_m2": 26.8, "resistivity_times_mean_free_path_along_worst_axis_1e-16_ohm_m2": 65.3}, "ground_state": {"method": "r²SCAN", "program": "dft", "energy_above_hull_meV_per_atom": 64, "magnetic_order": "none"}, "notes_on_the_results": {"notes": ["The plasma frequency is 2.45 eV along [101], 1.89 along b and 1.44 at 5° from [10−1], with a root mean square of 1.97. On their own k-mesh, these sums have 0.30 states per eV and atom at the Fermi level.", "The resistivity times λ is 26.8 × 10⁻¹⁶ Ω m² at 3° from [101], 47.2 along b and 65.3 along [10−1], with a harmonic mean of 40.7."]}, "run_times": {"this_property": ["r²SCAN single point with band energies, 5 runs (8 atoms, 300 k-points): from 7 s (bands at 144 k-points) to 21 s (bands at 998 k-points) on 16 vCPUs, summing to 57 s.", "BoltzTraP2, band interpolation and Boltzmann transport, 3 runs (8 atoms, 3 bands): from 2 s (144 irreducible k-points) to 5 s (998 irreducible k-points) on 4 vCPUs (AMD EPYC), summing to 10 s.", "Together these used 16 vCPU-minutes."]}}